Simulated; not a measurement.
{"material": "amorphous SiO₂/largely crystalline HfO₂ with an oxide layer of 50% Eu and 50% Zr", "family": "dipole layers between amorphous silica and largely crystalline hafnia", "design": {"dopant": "Zr", "codopant": "Eu", "share": 50}, "added_cations_1e14_per_cm2": {"Eu": 3.63, "Zr": 3.63}, "method": "Learned potentials made this structure. NEP89 quenched the two films, and PET-MAD relaxed them, and then, with every mass set to 25 u, melted the middle of the stack at 5000 K, held it at 3200 K for 4.5 ps, cooled it to 1400 K in 9 ps and then to 100 K, and relaxed it. r²SCAN in VASP at 420 eV (PAW, Γ point, dipole correction) then relaxed it for up to 12 steps, towards 0.12 eV/Å. Atoms tagged 0 stayed where the potentials put them, and those tagged 2 moved as one body. A threshold shift is the vacuum step of a blank, which is the same stack with a layer of HfO₂, less this stack's. The learned potential is poor for open 4f shells, so it melted Y in place of Eu, and only the DFT relaxation tells the two apart. There Eu is trivalent, with its 4f electrons held in the core, so their levels are left out of the gap. Our DFT code has no PAW file of Eu, Gd or Yb with 4f in the core, so VASP calculated these cells. The undoped ones are our DFT code's.", "check_against_measurements": "This method missed its check: for six elements, differences between mean shifts were 0.32 V off, where 0.25 was allowed and predicting no change gives 0.44. That supports a large change's direction, and not its size. The other quantities are unchecked. No measured shift was compared for Eu. No measured shift was compared for Zr.", "limits": "There is no silicon channel, gate metal or fixed charge, and the layer was put at the interface by hand. The potentials have no explicit long-range electrostatics. PET-MAD's energies favour large dipoles more than r²SCAN's do, so it probably exaggerates differences between layers. The slab's free faces can set its gap. The melt's height is fixed by an assumed volume for each oxide, which the added thickness mostly repeats.", "note": "This is one small glass. Its step scatters from glass to glass by 0.6 to 1.2 V, depending on the layer, so only the mean of many is a prediction. A state's shares are of its weight inside VASP's PAW spheres, and another division would give other shares.", "zero_of_the_shifts": "The blank only adds HfO₂ to HfO₂, which should shift nothing, yet its vacuum step lies 0.26 ± 0.05 V from that of the stack with no layer, for an unknown cause. So the zero of these shifts is unsure by about that much, and those from the blank were mostly more negative than the measured ones.", "threshold_shift_of_all_cells_V": {"mean": -0.274, "standard_error": 0.07, "cells": 127, "mean_from_the_stack_with_no_layer": -0.013}, "r2SCAN": {"vacuum_step_hafnia_less_silica_eV": -1.034, "slab_gap_eV": 3.831, "highest_filled_state_shares": {"O": 0.92, "Si": 0.0, "Hf": 0.05, "Eu": 0.02, "Zr": 0.01}, "lowest_empty_state_shares": {"O": 0.24, "Si": 0.0, "Hf": 0.75, "Eu": 0.0, "Zr": 0.0}, "threshold_shift_V": -0.559, "largest_force_left_eV_per_angstrom": 0.079, "dopants": {"Eu": {"effective_coordination_number": 4.91, "oxygen_bond_angstrom": 2.284, "share_of_its_oxygens_on_Si": 0.3, "share_of_its_oxygens_on_Hf": 0.5}, "Zr": {"effective_coordination_number": 4.63, "oxygen_bond_angstrom": 2.051, "share_of_its_oxygens_on_Si": 0.18, "share_of_its_oxygens_on_Hf": 0.53}}, "Si_O_Si_bridges": 45, "oxygens_on_one_Si": 6, "O_O_bonds": 0}, "structure_from_the_learned_potentials": {"cell_angstrom": [10.5, 10.5, 29.0], "elements": "O O O Si O O Si O O Si Si Si O O Si Si O Si O Si O Si Si Si O O Si O Si O O O Si Si O O Si O O Si O O Si O O O O O O O O O O Si O Si Si O O Si O O O O O O O O Si O O O O O O O Hf Hf Hf Hf Hf Hf O Hf O Hf O O O O Hf O Hf O O O Hf O O Hf O O O O O O Hf Hf O O O O Hf Hf O O O O O O O O O O Hf O O O O O Hf Hf Hf Hf O Hf O Hf O O O O O Hf O O Eu O O Eu O Eu Zr O O O Zr O O Zr O Zr O O Eu O", "tags": "1001000010000011101111011111001000101000010000101111001100011000011101012112222121111112122211222211221111112121212121112122212122112222121212211111111111111111111111", "positions_angstrom": [[10.484, 1.4, 15.653], [1.394, 6.51, 7.419], [8.62, 4.161, 5.162], [0.344, 6.681, 11.095], [8.257, 10.079, 8.702], [5.277, 7.773, 5.634], [3.845, 8.242, 6.201], [9.301, 0.424, 6.6], [5.38, 8.063, 10.271], [4.896, 7.31, 8.912], [1.675, 0.043, 8.787], [8.517, 4.153, 8.29], [9.757, 8.275, 7.333], [2.667, 0.768, 7.75], [8.322, 10.183, 10.351], [6.888, 2.457, 11.143], [5.635, 2.489, 12.197], [6.628, 7.547, 6.487], [4.037, 6.075, 9.542], [3.483, 0.872, 10.991], [4.095, 1.871, 9.882], [7.345, 8.933, 14.018], [4.367, 3.67, 6.204], [6.538, 7.783, 11.362], [9.782, 10.163, 11.084], [9.675, 5.67, 11.69], [8.231, 5.159, 11.143], [0.365, 7.975, 12.067], [2.022, 5.938, 6.037], [6.277, 7.185, 8.054], [7.704, 8.8, 10.935], [3.202, 4.806, 6.07], [3.911, 0.792, 6.74], [8.727, 9.536, 7.251], [6.422, 2.81, 9.612], [3.847, 7.892, 7.805], [10.228, 9.413, 12.476], [3.892, 2.138, 5.782], [4.679, 3.568, 7.794], [0.535, 7.675, 8.14], [0.061, 2.708, 6.331], [7.88, 3.657, 11.676], [7.195, 4.681, 5.832], [7.486, 8.92, 6.42], [1.434, 8.998, 8.383], [0.747, 5.16, 5.32], [6.644, 10.35, 14.158], [3.81, 9.864, 5.959], [10.496, 7.134, 9.576], [7.557, 0.987, 10.979], [6.286, 8.098, 12.988], [3.152, 1.887, 12.376], [7.202, 4.192, 7.37], [10.064, 4.243, 5.981], [7.057, 6.24, 11.425], [3.384, 5.746, 11.004], [5.148, 2.332, 8.722], [7.341, 6.294, 5.771], [0.371, 0.977, 8.586], [4.196, 3.255, 12.501], [2.16, 0.207, 10.324], [2.702, 7.331, 5.447], [9.688, 4.899, 7.433], [8.979, 2.593, 8.406], [5.714, 4.137, 5.354], [1.763, 5.914, 11.047], [3.777, 4.199, 11.268], [8.331, 5.049, 9.563], [9.943, 1.676, 7.455], [3.994, 6.649, 12.184], [5.21, 1.019, 7.736], [4.391, 10.268, 11.654], [10.008, 0.849, 23.838], [8.62, 6.876, 17.701], [3.604, 9.44, 17.519], [1.259, 3.242, 21.822], [3.011, 4.659, 22.304], [1.259, 1.996, 23.41], [8.265, 7.241, 23.413], [7.057, 0.113, 18.064], [6.511, 4.66, 22.303], [9.075, 2.17, 20.135], [6.085, 8.721, 17.724], [8.129, 5.353, 19.277], [8.794, 9.554, 18.011], [3.681, 1.114, 17.112], [1.595, 3.351, 15.345], [8.27, 8.49, 21.831], [7.724, 0.948, 16.424], [1.26, 5.77, 22.023], [10.012, 9.905, 22.316], [1.262, 8.491, 21.83], [1.223, 10.463, 19.394], [9.562, 4.134, 20.038], [10.015, 8.537, 23.793], [3.01, 8.539, 23.786], [8.26, 1.994, 23.408], [3.008, 3.292, 23.778], [3.778, 8.654, 14.806], [6.613, 6.908, 16.931], [10.009, 3.29, 23.784], [4.76, 0.521, 22.019], [9.916, 6.86, 19.937], [0.73, 10.258, 13.411], [6.94, 7.03, 19.579], [2.936, 5.172, 20.161], [4.762, 5.805, 19.664], [0.842, 2.575, 17.146], [4.762, 5.774, 22.015], [6.719, 9.742, 20.076], [6.508, 3.29, 23.774], [4.875, 5.887, 17.722], [3.008, 9.907, 22.312], [7.131, 2.939, 16.598], [3.015, 6.096, 23.832], [5.14, 0.676, 18.458], [8.262, 0.517, 22.024], [3.048, 10.229, 20.193], [2.899, 6.325, 15.495], [2.789, 2.899, 17.617], [3.01, 0.851, 23.834], [9.985, 6.004, 14.858], [1.258, 0.519, 22.025], [4.758, 3.247, 21.82], [6.51, 9.908, 22.312], [7.292, 4.761, 17.569], [6.512, 6.097, 23.831], [0.58, 8.315, 16.144], [8.266, 3.242, 21.822], [8.263, 5.77, 22.02], [8.546, 8.371, 19.65], [4.681, 9.277, 19.335], [4.759, 1.997, 23.404], [4.763, 7.243, 23.41], [10.011, 6.095, 23.836], [10.012, 4.657, 22.308], [0.302, 2.711, 12.992], [1.262, 7.242, 23.414], [7.813, 3.478, 14.939], [6.513, 8.539, 23.784], [3.656, 7.541, 19.6], [4.761, 8.496, 21.828], [6.508, 0.85, 23.832], [1.547, 6.85, 19.775], [5.187, 2.636, 16.474], [9.868, 10.056, 20.269], [9.817, 3.933, 14.455], [1.294, 8.59, 18.799], [1.691, 0.609, 17.556], [9.492, 9.914, 15.868], [10.098, 4.187, 16.986], [4.587, 10.44, 13.76], [4.294, 6.872, 14.143], [5.772, 6.231, 15.261], [3.284, 1.02, 15.148], [1.593, 6.296, 17.822], [1.407, 1.63, 14.041], [7.717, 2.014, 18.802], [8.913, 9.18, 13.498], [10.287, 6.256, 16.685], [4.105, 4.022, 13.89], [2.45, 8.018, 16.682], [0.204, 1.855, 19.097], [7.634, 8.253, 15.461], [3.661, 4.278, 16.065], [6.44, 4.646, 20.196]]}, "structure_after_r2SCAN": {"cell_angstrom": [10.5, 10.5, 29.0], "elements": "O O O Si O O Si O O Si Si Si O O Si Si O Si O Si O Si Si Si O O Si O Si O O O Si Si O O Si O O Si O O Si O O O O O O O O O O Si O Si Si O O Si O O O O O O O O Si O O O O O O O Hf Hf Hf Hf Hf Hf O Hf O Hf O O O O Hf O Hf O O O Hf O O Hf O O O O O O Hf Hf O O O O Hf Hf O O O O O O O O O O Hf O O O O O Hf Hf Hf Hf O Hf O Hf O O O O O Hf O O Eu O O Eu O Eu Zr O O O Zr O O Zr O Zr O O Eu O", "tags": "1001000010000011101111011111001000101000010000101111001100011000011101012112222121111112122211222211221111112121212121112122212122112222121212211111111111111111111111", "positions_angstrom": [[10.587, 1.437, 15.489], [1.394, 6.51, 7.419], [8.62, 4.161, 5.162], [0.415, 6.613, 11.043], [8.257, 10.079, 8.702], [5.277, 7.773, 5.634], [3.845, 8.242, 6.201], [9.301, 0.424, 6.6], [5.38, 8.045, 10.265], [4.896, 7.31, 8.912], [1.675, 0.043, 8.787], [8.517, 4.153, 8.29], [9.757, 8.275, 7.333], [2.667, 0.768, 7.75], [8.377, 10.15, 10.338], [6.967, 2.423, 11.117], [5.715, 2.436, 12.162], [6.628, 7.547, 6.487], [4.073, 6.03, 9.473], [3.518, 0.859, 10.938], [4.07, 1.892, 9.843], [7.48, 8.812, 13.916], [4.367, 3.67, 6.204], [6.562, 7.759, 11.317], [9.861, 10.061, 11.017], [9.717, 5.65, 11.661], [8.265, 5.152, 11.123], [0.561, 7.915, 11.992], [2.022, 5.938, 6.037], [6.277, 7.185, 8.054], [7.72, 8.777, 10.892], [3.202, 4.806, 6.07], [3.911, 0.792, 6.74], [8.727, 9.536, 7.251], [6.448, 2.762, 9.6], [3.847, 7.892, 7.805], [10.346, 9.315, 12.396], [3.892, 2.138, 5.782], [4.679, 3.568, 7.794], [0.535, 7.675, 8.14], [0.061, 2.708, 6.331], [7.951, 3.637, 11.639], [7.195, 4.681, 5.832], [7.486, 8.92, 6.42], [1.434, 8.998, 8.383], [0.747, 5.16, 5.32], [6.888, 10.276, 14.04], [3.81, 9.864, 5.959], [10.497, 7.102, 9.557], [7.668, 0.971, 10.981], [6.305, 8.067, 12.933], [3.258, 1.851, 12.33], [7.202, 4.192, 7.37], [10.064, 4.243, 5.981], [7.087, 6.222, 11.411], [3.417, 5.668, 10.92], [5.148, 2.332, 8.722], [7.341, 6.294, 5.771], [0.371, 0.977, 8.586], [4.287, 3.225, 12.437], [2.167, 0.203, 10.322], [2.702, 7.331, 5.447], [9.688, 4.899, 7.433], [8.979, 2.593, 8.406], [5.714, 4.137, 5.354], [1.794, 5.788, 10.929], [3.865, 4.139, 11.182], [8.325, 5.063, 9.546], [9.943, 1.676, 7.455], [4.004, 6.603, 12.077], [5.21, 1.019, 7.736], [4.478, 10.245, 11.502], [10.259, 0.694, 23.579], [8.822, 6.775, 17.515], [3.812, 9.403, 17.346], [1.51, 3.087, 21.563], [3.262, 4.504, 22.044], [1.51, 1.842, 23.15], [8.515, 7.086, 23.154], [7.252, -0.032, 17.854], [6.762, 4.505, 22.043], [9.274, 2.025, 19.914], [6.262, 8.596, 17.536], [8.384, 5.207, 19.035], [8.995, 9.438, 17.801], [3.855, 1.026, 16.98], [1.763, 3.27, 15.224], [8.521, 8.336, 21.571], [7.883, 0.846, 16.245], [1.511, 5.615, 21.763], [10.262, 9.75, 22.057], [1.513, 8.336, 21.57], [1.435, 10.324, 19.15], [9.788, 3.977, 19.807], [10.266, 8.382, 23.533], [3.261, 8.384, 23.527], [8.511, 1.839, 23.149], [3.259, 3.137, 23.519], [3.938, 8.554, 14.708], [6.81, 6.775, 16.758], [10.26, 3.135, 23.524], [5.01, 0.366, 21.76], [10.16, 6.714, 19.688], [0.755, 10.192, 13.401], [7.147, 6.882, 19.34], [3.209, 5.077, 19.947], [5.042, 5.732, 19.482], [0.985, 2.501, 17.005], [5.013, 5.619, 21.756], [6.96, 9.608, 19.859], [6.759, 3.136, 23.514], [5.074, 5.764, 17.548], [3.259, 9.752, 22.053], [7.279, 2.808, 16.449], [3.266, 5.942, 23.572], [5.366, 0.566, 18.279], [8.513, 0.362, 21.764], [3.25, 10.109, 19.957], [3.015, 6.262, 15.359], [2.924, 2.755, 17.524], [3.261, 0.696, 23.575], [10.154, 5.928, 14.697], [1.509, 0.364, 21.766], [5.008, 3.092, 21.56], [6.76, 9.753, 22.052], [7.479, 4.664, 17.345], [6.763, 5.942, 23.571], [0.774, 8.195, 15.991], [8.517, 3.087, 21.562], [8.514, 5.615, 21.76], [8.775, 8.216, 19.399], [4.899, 9.183, 19.12], [5.009, 1.842, 23.144], [5.014, 7.088, 23.15], [10.262, 5.94, 23.576], [10.262, 4.502, 22.048], [0.532, 2.643, 12.801], [1.513, 7.087, 23.155], [7.876, 3.335, 14.762], [6.764, 8.384, 23.524], [3.886, 7.439, 19.341], [5.012, 8.341, 21.568], [6.758, 0.696, 23.573], [1.803, 6.707, 19.572], [5.346, 2.509, 16.349], [10.119, 9.862, 20.026], [9.898, 3.834, 14.25], [1.553, 8.448, 18.575], [1.82, 0.472, 17.302], [9.731, 9.861, 15.639], [10.255, 4.12, 16.874], [4.778, 10.351, 13.646], [4.414, 6.753, 14.024], [5.918, 6.116, 15.108], [3.442, 0.962, 15.027], [1.829, 6.139, 17.649], [1.576, 1.592, 13.947], [7.929, 1.896, 18.591], [9.029, 8.961, 13.345], [10.511, 6.177, 16.516], [4.226, 4.055, 13.785], [2.641, 7.947, 16.556], [0.402, 1.704, 18.902], [7.758, 8.088, 15.323], [3.838, 4.24, 16.042], [6.699, 4.519, 19.962]]}, "run_times": ["melt and quench of 2 cells with the learned potential PET-MAD, 64 runs (166 atoms): 3,130 to 5,239 s each on 4 vCPUs (AMD EPYC, Intel Xeon).", "r²SCAN relaxation in VASP, 128 runs (166 atoms): 823 to 12,157 s each on 16 vCPUs (AMD EPYC, Intel Xeon).", "HSE06 single point in VASP, 4 runs (166 atoms): 1,653 to 2,322 s each on 16 vCPUs (AMD EPYC, Intel Xeon)."]}